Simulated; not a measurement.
{"formula": "Mg3CoPd2Sn3", "space_group": "P-62m", "property": "orbital make-up of the electronic states", "method": {"name": "r²SCAN, with Löwdin's projections of the states", "program": "our DFT code", "known_error": "In our tests on 61 crystals, our DFT code and VASP agreed within 0.05 eV on a centre and 1 point on a share nine times in ten, but another choice of orbitals often changes a share by 10 to 60% of itself, and typically moves a centre by 0.1 eV, or by 0.3 for an early metal's d and 0.7 for a metal's p."}, "notes": ["Our DFT code projects the states on free atoms' orbitals, made orthogonal by Löwdin's method, and our own script averages over energy, so counts and shares are approximate.", "A shell's centre is the mean energy of the middle 80% of its filled states, over all its element's atoms, and its marks are the means around their 10% and 90% points. Its count includes its share of the bonds, so a formally empty shell has one too.", "Energies are from the Fermi level, and states are counted down to −12 eV, or −17 for Sn 5s and Sn 5p. A shell may have gaps between its marks, so its centre is a mean and needn't be a level. Weight in a distant band can pull a mark far out, and the centre too.", "Densities of states are of both spins, and are converged to about 5%, except beside narrow peaks and in dips. Those at the Fermi level are averaged over about 0.1 eV, so beside a steep edge they take in its tail.", "The rest of the states lies in shells that aren't named, such as most elements' outer s, or in no orbital, as between the atoms. Most metals' empty p shells aren't projected on, so their neighbours' counts and shares take in part of that weight.", "These states are calculated without spin–orbit coupling, which would split Sn 5p.", "The remaining notes are on the crystal's structure and ground state.", "r²SCAN puts the magnetic metals Cr, Fe and Co too low in energy beside many of their compounds, so one that has been made can seem unstable, most of all where that element is among its competing phases. r²SCAN puts grey tin, the reference for Sn, about 0.1 eV per atom too far below white tin, the metal (against the real difference in Mehl et al., arXiv:2010.07168). So a metal's formation energy can be about 0.1 eV too high for each Sn atom, as our fit to measured intermetallics also finds, with a wide scatter. That changes its energy above the hull only where elemental Sn is a competing phase.", "r²SCAN can give a metal moments that are too large, or that the real one lacks, and can choose the wrong order."], "caution": "The crystal's structure or ground state is in some doubt; see the notes after the results.", "values": {"filled_shells": {"Co 3d": {"electrons_per_atom": 8.1, "centre_eV": -1.83, "lower_mark_eV": -3.4, "upper_mark_eV": -0.6}, "Pd 4d": {"electrons_per_atom": 9.5, "centre_eV": -3.31, "lower_mark_eV": -4.5, "upper_mark_eV": -2.1}, "Sn 5s": {"electrons_per_atom": 1.6, "centre_eV": -7.69, "lower_mark_eV": -10.0, "upper_mark_eV": -2.4}, "Sn 5p": {"electrons_per_atom": 3.2, "centre_eV": -3.43, "lower_mark_eV": -6.7, "upper_mark_eV": -0.8}}, "states_at_the_fermi_level_per_eV_per_atom": 0.32, "mean_states_per_eV_per_atom_in_ranges_from_the_fermi_level": {"−1.5 to 0 eV": 0.56, "−0.3 to 0 eV": 0.37, "0 to 0.3 eV": 0.37, "0 to 1.5 eV": 0.31}, "shares_at_the_fermi_level_percent": {"Sn 5p": 34, "Co 3d": 28, "Pd 4d": 8, "Sn 5s": 5, "the rest": 24}, "states_at_the_fermi_level_per_eV_per_atom_of_its_element": {"Co 3d": 0.82, "Pd 4d": 0.12, "Sn 5s": 0.051, "Sn 5p": 0.33}}, "structure": {"cell": {"a": 7.55, "c": 3.289}, "sites": [["Mg", "3f", 0.3878, 0, 0], ["Co", "1a", 0, 0, 0], ["Pd", "2d", "1/3", "2/3", 0.5], ["Sn", "3g", 0.7291, 0, 0.5]], "relaxed_in": "r²SCAN", "starting_structure": "a calculated one from the Alexandria database"}, "ground_state": {"method": "r²SCAN", "program": "our DFT code", "energy_above_hull_meV_per_atom": 37, "magnetic_order": "antiferromagnetic", "kind_of_order_is_decided_in_this_method": false}, "notes_on_the_results": {"notes": ["Within 1.5 eV of the Fermi level the density of states, per eV and atom and averaged over about 0.1 eV, is highest (1.11) at −1.20 eV. It stays above half of that from −2.33 to −1.02 eV, which reaches beyond those 1.5 eV. Within 1.5 eV of the Fermi level it is lowest (0.17) at +1.45 eV.", "The remaining notes are on the crystal's structure and ground state.", "The magnetic order is undecided, since the lowest states are too close to rank with confidence."]}, "run_times": {"this_property": ["Our DFT code, r²SCAN single point with density of states, 2 runs (18 atoms, 165 k-points, 900-point k-mesh for the density of states, spin-polarised): 2.5 to 6.1 min each on 16 vCPUs (AMD EPYC)."]}}